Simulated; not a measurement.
{"material": "amorphous Hf₆₁Al₂₂Sc₉Y₈ oxynitride with 9% N", "family": "amorphous high-κ oxides", "design": {"base": "Hf", "second": "Y", "second_percent": 8, "third": "Al", "third_percent": 22, "fourth": "Sc", "fourth_percent": 9, "nitrogen": 9}, "nominal_atomic_percent": {"Al": 8.07, "Hf": 22.37, "N": 5.7, "O": 57.63, "Sc": 3.3, "Y": 2.93}, "method": "One cell of this glass, which learned potentials quenched from the melt and DFT then relaxed. One cell's values scatter about the glass's. Springs kept the hot anions from pairing. So fast a quench leaves more disorder than a real glass has, and the composition may really crystallise or unmix. VASP then calculated the cells in r²SCAN+rVV10 at one k-point, without spin. A cell counts as relaxed if no force is over 0.15 eV/Å. A learned potential proposes how the ions follow a strain or a field, and directions in which it slides are pinned. That can leave one cell's modulus a fifth too high. The moduli are Voigt's averages, an upper bound. Neighbours are counted within 1.32 times the cation's usual distance to its three nearest anions, and their means are over the cations. The mean bond length averages each kind of bond's median. The formation energy is from the elements' crystals and molecules, whose runs had their own cutoff and k-meshes, with no correction. The electrons' responses are plain r²SCAN's. The spectrum is of independent electrons on a finer mesh, with the empty bands raised by HSE06's shift. Tauc's line is fitted where α is 30,000 to 200,000 per cm, and no gap is given where it ends well below the cells' lowest transitions. The index is at 633 nm, from ε∞ in a finite field, with that spectrum's dispersion.", "check_against_measurements": {"summary": "Against measurements on dense films and bulk glasses of oxides and oxynitrides, this method's mean error, and its root-mean-square error in a change, were: density 1% low and 5% (45 cases); Young's modulus 18% low and 21% (29 cases); index 1% high and 3% (34 cases); dielectric constant κ 3% low and 37% (76 cases); Tauc gap 13% low and 23% (31 cases, and 1 with no value). Over amorphous materials of all sorts, they were 1% high and 2% for 50 bond lengths, and 1% high and 13% for 53 coordination numbers. No formation energy or thermal conductivity was compared.", "properties": {"density": {"bar": "met", "least_change_taken_as_resolved": "12%"}, "Young's modulus": {"bar": "missed, with an error in a change of 21% (23% among films), against a bar of 11% and 64% for predicting no change", "least_change_taken_as_resolved": "26%"}, "refractive index": {"bar": "missed, with an error in a change of 4.1% among films, against a bar of 3.5% and 19% for predicting no change", "least_change_taken_as_resolved": "7%"}, "dielectric constant κ": {"bar": "missed, with an error in a change of 37% (45% among films), against a bar of 15% and 90% for predicting no change", "least_change_taken_as_resolved": "57%"}, "Tauc gap": {"bar": "missed, with an error in a change of 23%, against a bar of 9% and 39% for predicting no change", "least_change_taken_as_resolved": "26%"}, "mean bond length": {"bar": "missed, with an error in a change of 2.7% among films, against a bar of 2% and 22% for predicting no change", "least_change_taken_as_resolved": "4%"}, "mean coordination number": {"bar": "missed, with an error in a change of 13% (15% among films), against a bar of 10% and 69% for predicting no change", "least_change_taken_as_resolved": "17%"}}}, "atoms_in_the_cell": {"Al": 8, "Hf": 22, "N": 6, "O": 56, "Sc": 3, "Y": 3}, "density_g_per_cm3": 7.542, "youngs_modulus_gpa": 144.508, "mean_coordination": 5.861, "mean_bond_length_angstrom": 2.086, "formation_energy_ev_per_atom": -3.421, "static_dielectric_constant": 18.78, "refractive_index": 2.064, "tauc_gap_ev": 4.785, "bulk_modulus_gpa": 130.249, "shear_modulus_gpa": 54.942, "electronic_dielectric_constant": 4.122, "hse06_gap_between_levels_at_gamma_ev": 4.552, "failures": [], "structure_from_the_learned_potential": {"cubic_cell_side_angstrom": 10.686, "positions_angstrom": {"Al": [[8.533, 1.849, 1.296], [8.88, 5.777, 5.658], [0.625, 7.656, 6.638], [8.405, 4.435, 8.877], [0.283, 2.803, 2.545], [8.412, 4.617, 3.354], [5.871, 2.585, 3.063], [6.55, 9.355, 2.954]], "Hf": [[3.002, 4.092, 1.34], [10.172, 9.983, 10.628], [1.201, 7.54, 1.37], [5.163, 3.414, 8.591], [9.309, 7.989, 3.071], [2.53, 9.653, 9.887], [8.598, 2.444, 6.164], [8.638, 10.033, 5.843], [0.313, 0.22, 3.616], [5.432, 9.366, 8.527], [7.994, 7.511, 0.314], [5.431, 1.082, 5.894], [1.742, 6.018, 4.256], [5.241, 0.924, 0.705], [3.412, 6.203, 6.834], [7.537, 1.129, 8.923], [8.262, 7.385, 8.02], [5.948, 7.912, 5.574], [3.593, 9.052, 2.987], [0.543, 4.56, 7.564], [1.923, 2.123, 9.978], [2.898, 9.682, 6.175]], "N": [[6.695, 4.191, 2.9], [9.746, 6.999, 1.208], [0.886, 0.391, 9.588], [7.673, 2.945, 7.964], [9.883, 1.386, 2.381], [7.324, 1.046, 5.32]], "O": [[3.368, 0.736, 10.641], [5.442, 8.005, 3.437], [7.825, 8.919, 1.846], [10.493, 3.034, 6.542], [4.26, 5.252, 8.305], [9.584, 8.212, 6.803], [4.696, 2.125, 4.28], [6.205, 10.359, 10.148], [4.667, 2.811, 6.781], [10.066, 0.832, 5.359], [6.603, 7.711, 9.24], [2.205, 9.923, 4.064], [7.035, 9.041, 7.079], [2.899, 4.479, 3.346], [0.015, 9.458, 1.889], [1.228, 2.986, 0.989], [5.171, 10.255, 2.295], [4.738, 6.197, 5.256], [6.506, 4.757, 9.446], [10.053, 4.316, 2.628], [6.108, 2.297, 10.131], [8.981, 0.526, 7.597], [8.464, 3.548, 0.586], [8.748, 0.824, 10.551], [8.508, 4.113, 5.055], [8.659, 6.073, 9.696], [7.344, 6.626, 6.281], [2.957, 7.117, 2.898], [2.236, 7.546, 5.564], [2.687, 9.116, 1.261], [0.043, 6.065, 5.634], [4.392, 5.389, 1.067], [4.489, 8.007, 7.071], [1.111, 9.4, 6.977], [6.623, 6.303, 1.079], [8.504, 6.338, 3.91], [4.803, 9.86, 5.23], [2.59, 0.995, 6.047], [9.992, 9.301, 4.423], [3.494, 10.151, 8.107], [1.527, 5.604, 0.838], [1.415, 2.136, 3.738], [7.467, 8.992, 4.435], [1.678, 2.877, 8.192], [2.307, 4.675, 5.92], [3.574, 3.37, 10.057], [8.907, 8.816, 9.591], [0.939, 8.443, 10.213], [4.628, 2.728, 1.718], [6.898, 1.539, 1.979], [10.268, 4.14, 9.32], [4.113, 8.372, 9.815], [9.148, 5.418, 7.431], [5.88, 0.608, 7.842], [0.486, 7.156, 3.28], [1.492, 6.472, 7.787]], "Sc": [[10.15, 5.027, 0.516], [2.896, 2.791, 5.033], [6.539, 4.089, 0.769]], "Y": [[5.138, 5.859, 3.072], [0.625, 1.012, 7.278], [5.021, 6.443, 10.005]]}}, "structure_relaxed_by_dft": {"cubic_cell_side_angstrom": 10.674, "positions_angstrom": {"Al": [[8.532, 1.852, 1.272], [8.861, 5.771, 5.67], [0.627, 7.645, 6.628], [8.405, 4.409, 8.898], [0.282, 2.809, 2.544], [8.402, 4.617, 3.362], [5.862, 2.569, 3.056], [6.552, 9.347, 2.962]], "Hf": [[3.005, 4.083, 1.336], [10.162, 9.966, 10.631], [1.213, 7.555, 1.398], [5.195, 3.402, 8.554], [9.296, 7.978, 3.081], [2.531, 9.655, 9.882], [8.584, 2.423, 6.142], [8.637, 9.998, 5.842], [0.313, 0.221, 3.61], [5.426, 9.338, 8.522], [7.966, 7.53, 0.314], [5.414, 1.062, 5.874], [1.749, 6.014, 4.251], [5.234, 0.92, 0.696], [3.412, 6.196, 6.83], [7.523, 1.105, 8.909], [8.263, 7.361, 8.033], [5.938, 7.881, 5.577], [3.605, 9.062, 3.0], [0.543, 4.564, 7.525], [1.915, 2.145, 9.961], [2.852, 9.688, 6.154]], "N": [[6.69, 4.178, 2.897], [9.733, 7.024, 1.208], [0.878, 0.407, 9.59], [7.639, 2.935, 7.951], [9.875, 1.385, 2.361], [7.306, 1.025, 5.288]], "O": [[3.375, 0.757, 10.588], [5.449, 8.001, 3.426], [7.82, 8.923, 1.845], [10.477, 3.027, 6.524], [4.266, 5.214, 8.271], [9.569, 8.169, 6.775], [4.678, 2.09, 4.253], [6.213, 10.339, 10.137], [4.66, 2.798, 6.744], [10.03, 0.835, 5.349], [6.598, 7.689, 9.238], [2.194, 9.926, 4.06], [7.035, 9.018, 7.081], [2.914, 4.476, 3.348], [0.027, 9.452, 1.913], [1.238, 2.987, 1.003], [5.181, 10.262, 2.306], [4.703, 6.201, 5.228], [6.506, 4.751, 9.435], [10.029, 4.317, 2.618], [6.095, 2.285, 10.105], [8.969, 0.537, 7.577], [8.456, 3.543, 0.538], [8.731, 0.814, 10.527], [8.496, 4.108, 5.058], [8.657, 6.06, 9.713], [7.326, 6.598, 6.288], [2.944, 7.138, 2.903], [2.233, 7.554, 5.566], [2.684, 9.164, 1.284], [0.048, 6.037, 5.638], [4.361, 5.414, 1.063], [4.525, 7.94, 7.114], [1.077, 9.396, 6.978], [6.614, 6.287, 1.08], [8.484, 6.334, 3.921], [4.773, 9.808, 5.249], [2.568, 1.0, 6.041], [9.996, 9.29, 4.429], [3.484, 10.101, 8.085], [1.52, 5.62, 0.849], [1.406, 2.142, 3.743], [7.465, 8.966, 4.44], [1.69, 2.888, 8.164], [2.298, 4.672, 5.914], [3.584, 3.38, 10.049], [8.909, 8.808, 9.561], [0.943, 8.45, 10.224], [4.625, 2.73, 1.71], [6.893, 1.563, 1.944], [10.281, 4.128, 9.307], [4.117, 8.373, 9.85], [9.142, 5.402, 7.44], [5.863, 0.586, 7.821], [0.471, 7.129, 3.289], [1.498, 6.477, 7.783]], "Sc": [[10.147, 5.06, 0.503], [2.9, 2.805, 5.024], [6.535, 4.072, 0.762]], "Y": [[5.147, 5.862, 3.047], [0.612, 1.032, 7.278], [5.002, 6.419, 9.975]]}}, "run_times": ["melt and quench on the learned potential PET-MAD-S 1.6 (with VASP's single points, to correct its pressure), 6 runs (98 to 101 atoms): 4,717 to 7,023 s each on 4 vCPUs (AMD EPYC, Intel Xeon).", "r²SCAN+rVV10 relaxation in VASP, 6 runs (98 to 101 atoms): 639 to 2,450 s each on 16 vCPUs (AMD EPYC).", "r²SCAN response to a field in VASP, 4 runs (98 to 101 atoms): 1,404 to 2,978 s each on 16 vCPUs (AMD EPYC, Intel Xeon).", "r²SCAN+rVV10 force constants in VASP, 4 runs (98 to 101 atoms): 682 to 1,915 s each on 16 vCPUs (AMD EPYC).", "r²SCAN+rVV10 elastic constants in VASP, 6 runs (98 to 101 atoms): 855 to 3,315 s each on 16 vCPUs (AMD EPYC).", "HSE06 levels in VASP, 4 runs (98 to 101 atoms): 245 to 401 s each on 16 vCPUs (AMD EPYC, Intel Xeon).", "r²SCAN optical spectrum in VASP, 4 runs (98 to 101 atoms): 664 to 1,474 s each on 16 vCPUs (AMD EPYC)."]}